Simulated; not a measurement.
{"formula": "Y3Rh2PtSn3", "space_group": "P-62m", "property": "relaxed structure and formation energy", "method": {"name": "r²SCAN", "program": "dft", "known_error": "On alloys and other crystals with few anions or none in our tests, it missed measured formation enthalpies by 0.05 eV per atom and volumes by 1.5% on average. Its competing phases and elements may have used any of our builds. Put on one zero, their energies agreed within 0.13 meV per atom in nine of ten, but about one magnetic run in fifty ended in another state."}, "notes": ["A learned potential took the relaxation's first steps, and DFT finished it. No distortion of lower symmetry was looked for, except any that an order of spins or orbitals brings, so the crystal may be unstable against one.", "The values with spin–orbit coupling rest on a further run, with no atom moved. All the others leave it out.", "The hull is built from a list of measured and predicted phases of these elements, in the same method. Most of those were relaxed by a learned potential and then loosely by DFT, which in a few left the potential's cell as it was.", "In our tests the cohesive energies of 22 transition metals missed by 0.4 eV per atom on average, and a compound carries its elements' errors in proportion.", "The states at the Fermi level are averaged over about 0.1 eV.", "The formation energy is relative to hcp Y (ferromagnetic in r²SCAN, unlike the real metal; the moments lower that metal by about 40 meV per Y atom), fcc Rh, fcc Pt and grey Sn.", "Our list of phases has no other structure of this formula, so none was compared.", "r²SCAN puts grey tin, the reference for Sn, about 0.1 eV per atom too far below white tin, the metal (against the real difference in Mehl et al., arXiv:2010.07168). So a metal's formation energy can be about 0.1 eV too high for each Sn atom, as our fit to measured intermetallics also finds, with a wide scatter. That changes its energy above the hull only where elemental Sn is a competing phase."], "values": {"formation_energy_eV_per_atom": -1.004, "energy_above_hull_meV_per_atom": 43, "cohesive_energy_eV_per_atom": 5.3, "band_gap_eV": 0.0, "states_at_fermi_level_per_eV_per_atom": 0.5, "unenhanced_sommerfeld_coefficient_mJ_per_K2_per_mol_of_atoms": 1.18, "density_g_per_cm3": 8.9, "volume_Å3_per_atom": 21.23, "magnetic_order": "none", "formation_energy_with_spin_orbit_eV_per_atom": -0.998, "band_gap_with_spin_orbit_eV": 0.0, "states_at_fermi_level_with_spin_orbit_per_eV_per_atom": 0.51, "dimensions_of_bonding": 3, "is_polar": false, "nearest_neighbours_Å": {"Pt–Sn": 2.79, "Rh–Sn": 2.79, "Y–Rh": 3.01}, "neighbours": {"Y": "4 Rh at 3.01 Å, 1 Pt at 3.03 Å and 6 Sn (2 at 3.16 and 4 at 3.31 Å)", "Rh": "3 Sn at 2.79 Å and 6 Y at 3.01 Å", "Pt": "6 Sn at 2.79 Å and 3 Y at 3.03 Å", "Sn": "2 Pt at 2.79 Å, 2 Rh at 2.79 Å, 6 Y (2 at 3.16 and 4 at 3.31 Å) and 2 Sn at 3.43 Å"}, "shortest_distances_of_other_pairs_Å": {"Y–Y": 3.93, "Rh–Rh": 3.93, "Pt–Pt": 3.93}, "lowest_mixture_of_other_formulas": [{"formula": "YRhSn", "space_group": "P-62m", "share_of_atoms": 0.5, "formation_energy_eV_per_atom": -0.951, "structure_is_from": "the Materials Project"}, {"formula": "Y3RhPt2Sn3", "space_group": "P-62m", "share_of_atoms": 0.5, "formation_energy_eV_per_atom": -1.144, "structure_is_from": "OQMD"}], "energy_above_that_mixture_meV_per_atom": 43}, "structure": {"cell": {"a": 7.493, "c": 3.929}, "sites": [["Y", "3f", 0.4046, 0, 0], ["Rh", "2d", "1/3", "2/3", 0.5], ["Pt", "1a", 0, 0, 0], ["Sn", "3g", 0.7356, 0, 0.5]], "relaxed_in": "r²SCAN", "before_relaxation": {"source": "a calculated one from the Open Quantum Materials Database", "space_group": "P-62m", "cell": {"a": 7.595, "c": 3.875}, "sites": [["Y", "3f", 0.4012, 0, 0], ["Rh", "2d", "1/3", "2/3", 0.5], ["Pt", "1a", 0, 0, 0], ["Sn", "3g", 0.732, 0, 0.5]]}}, "notes_on_the_results": {"notes": ["No lower state came from starting with parallel or opposed spins."]}, "run_times": {"relaxation_and_ground_state": ["The learned potential PET-MAD, first guess at the structure, which DFT may not use (9 atoms): 11 s on 4 vCPUs (AMD EPYC).", "r²SCAN single point, 12 runs: from 11 s (9 atoms, 225 k-points, light settings) to 44 s (18 atoms, 5×5×5 k-mesh, spin-polarised, light settings) on 4 vCPUs (AMD EPYC), summing to 4.4 min.", "r²SCAN single point, 2 runs (18 atoms, spin-polarised, light settings): 30 s (180 k-points) and 32 s (162 k-points) on 16 vCPUs (AMD EPYC).", "r²SCAN relaxation (9 atoms, 250 k-points, 5 steps): 29 s on 4 vCPUs (AMD EPYC).", "r²SCAN single point with band energies (9 atoms, 270 k-points, bands at 128 k-points): 13 s on 16 vCPUs (AMD EPYC).", "r²SCAN single point with density of states (9 atoms, 128 k-points, 1,024-point k-mesh for the density of states): 24 s on 4 vCPUs (AMD EPYC).", "r²SCAN+SOC single point with density of states (9 atoms, 128 k-points, 1,024-point k-mesh for the density of states): 24 s on 16 vCPUs (AMD EPYC).", "Together these used 48 vCPU-minutes."]}}